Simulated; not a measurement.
{"formula": "Li7NbO6", "space_group": "R3", "property": "Seebeck coefficient against doping and temperature", "of": {"carriers": "electrons"}, "method": {"name": "Boltzmann equation at a constant relaxation time, on r²SCAN's bands with spin–orbit coupling", "program": "The DFT code and BoltzTraP2 26.3.1"}, "notes": ["BoltzTraP2 interpolated the bands from 190 k-points that symmetry leaves distinct, and misses further points near the edges by about 3 meV.", "Each mass is that of one parabolic band with as many electrons and the same conductivity or Seebeck coefficient.", "The values without an axis are for grains of all orientations side by side.", "While one sign of carrier conducts, the coefficient depends on how the relaxation time changes with energy, and not on its length. The second set of values has scattering in proportion to the density of states, which in doped crystals missed measurements by more, nearly always falling short, and sometimes had the wrong sign.", "Doping only moves the Fermi level in the static crystal's bands, which is crude at 10²¹ per cm³. Phonon drag and polarons are left out, and whether the crystal can be so doped or so heated isn't calculated.", "The remaining notes are on the crystal's structure and ground state.", "In a wide-gap oxide of Ti, V, Nb, Ta, Mo or W, the gap in r²SCAN is typically 0 to 15% below the measured edge of absorption, by our tests."], "caution": "Some of these results are doubtful; see the notes after them.", "values": {"net_doping_per_cm3": [1e+18, 1e+19, 1e+20, 1e+21], "seebeck_coefficient_microvolt_per_K": {"300 K": [-776, -577, -380, -190], "600 K": [-839, -641, -442, -244], "900 K": [-866, -667, -469, -270]}, "seebeck_coefficient_with_scattering_by_density_of_states_microvolt_per_K": {"300 K": [-708, -510, -315, -144], "600 K": [-814, -615, -418, -226], "900 K": [-850, -652, -454, -256]}, "seebeck_coefficient_by_axis_microvolt_per_K": {"a": {"300 K": [-783, -585, -387, -197], "600 K": [-841, -642, -444, -246], "900 K": [-864, -665, -466, -267]}, "c": {"300 K": [-732, -533, -336, -145], "600 K": [-824, -625, -428, -235], "900 K": [-884, -686, -488, -293]}}, "conductivity_over_relaxation_time_1e18_per_ohm_m_s": {"300 K": [0.0056, 0.056, 0.55, 5.0], "600 K": [0.0039, 0.039, 0.38, 3.6], "900 K": [0.003, 0.03, 0.3, 2.9]}, "conductivity_over_relaxation_time_by_axis_1e18_per_ohm_m_s": {"a": {"300 K": [0.0072, 0.072, 0.71, 6.6], "600 K": [0.0052, 0.052, 0.51, 4.9], "900 K": [0.004, 0.04, 0.4, 3.8]}, "c": {"300 K": [0.0024, 0.024, 0.24, 1.9], "600 K": [0.0013, 0.013, 0.12, 1.1], "900 K": [0.00099, 0.0099, 0.099, 0.95]}}, "fermi_level_above_the_conduction_band_bottom_eV": {"300 K": [-0.17, -0.11, -0.05, 0.01], "600 K": [-0.4, -0.29, -0.17, -0.04], "900 K": [-0.65, -0.47, -0.29, -0.11]}, "conductivity_mass_in_electron_masses": {"300 K": [5.0, 5.0, 5.1, 5.6], "600 K": [7.3, 7.3, 7.3, 7.7], "900 K": [9.4, 9.4, 9.4, 9.8]}, "seebeck_mass_in_electron_masses": {"300 K": [8.9, 8.9, 8.9, 8.8], "600 K": [7.3, 7.3, 7.2, 7.0], "900 K": [6.0, 6.0, 5.9, 5.7]}, "highest_power_factor_over_relaxation_time_1e10_W_per_m_K2_s": {"300 K": 18, "600 K": 22, "900 K": 21}, "doping_at_that_power_factor_per_cm3": {"300 K": 1e+21, "600 K": 1e+21, "900 K": 1e+21}, "seebeck_coefficient_at_that_power_factor_microvolt_per_K": {"300 K": -190, "600 K": -244, "900 K": -270}, "gap_of_these_bands_eV": 4.26}, "structure": {"cell": {"a": 5.516, "c": 14.576}, "sites": [["Li", "3a", 0, 0, 0], ["Li", "9b", 0.0065, 0.3886, 0.4619], ["Li", "9b", 0.0151, 0.7278, 0.5645], ["Nb", "3a", 0, 0, 0.3477], ["O", "9b", 0.0486, 0.6771, 0.095], ["O", "9b", 0.0549, 0.3531, 0.932]], "relaxed_in": "r²SCAN", "starting_structure": "a calculated one from the Materials Project"}, "ground_state": {"method": "r²SCAN", "program": "dft", "energy_above_hull_meV_per_atom": 39, "magnetic_order": "none"}, "notes_on_the_results": {"notes": ["The electrons are so heavy that they may hop rather than move in bands, which the calculation assumes.", "The bands have a gap of 4.26 eV, against a gap of 4.27 eV without spin–orbit coupling.", "Within 0.3 eV of their bottom, the conduction bands have minima at the zone-boundary point k = (0.5, 0, 0.5) (3 valleys), at a point near k = (0.61, −0.38, 0.88) (2 valleys, in one spin–orbit branch, 0.16 eV higher), at a point near k = (0.6, −0.38, 0.94) (6 valleys, in one spin–orbit branch, 0.18 eV higher) and at Γ (one valley, in one spin–orbit branch, 0.24 eV higher). Here k is in the reciprocal axes of the conventional cell. Valleys with a barrier of under 15 meV between them count as one. Where the coupling parts the spins, a valley that is named for a point may lie beside it.", "The highest power factor is sought among the dopings of 10¹⁷ to 10²¹ per cm³ that give the coefficient the carriers' own sign, and leave the Fermi level within 0.5 eV of the gap. At 300, 600 and 900 K it is still rising at one of those limits."], "on_the_method": {"known_error": "In our only tests with gaps over 1 eV in r²SCAN, on three oxides and TiCoSb, whose gaps reach 2.2 eV, it fell short of all 14 measured coefficients, typically by a third."}}, "run_times": {"this_property": ["r²SCAN+SOC single point with band energies, 3 runs (14 atoms, 4×4×4 k-mesh): from 11 s (bands at 15 k-points) to 25 s (bands at 155 k-points) on 16 vCPUs (AMD EPYC), summing to 54 s.", "BoltzTraP2, band interpolation and Boltzmann transport (14 atoms, 22 bands, 190 irreducible k-points): 18 s on 4 vCPUs (AMD EPYC).", "BoltzTraP2, band interpolation and search for valleys (14 atoms, 22 bands, 190 irreducible k-points): 7 s on 4 vCPUs (AMD EPYC).", "Together these used 16 vCPU-minutes."]}}